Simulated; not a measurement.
{"material": "amorphous Si₆₈B₃₂ oxynitride with 50% N", "nominal_atomic_percent": {"B": 12.94, "N": 29.77, "O": 29.77, "Si": 27.51}, "how_its_cells_were_made": "The learned potential PET-MAD-S 1.6 cooled 6 melts of about 100 atoms (starting temperature 3900 to 4400 K) at 110 to 120 K/ps, with its pressure corrected to DFT's, to 45% of their starting temperature, and then to 300 K in a few ps. VASP, in r²SCAN+rVV10 without spin, then relaxed each glass's atoms and volume at 0 K. Springs kept the hot anions from pairing. So fast a quench leaves more disorder than a real glass has, and the composition may really crystallise or unmix.", "caution": "Some of these results are doubtful; see the notes after them.", "cell": "Number 5 of 6. One cell's values scatter about the glass's.", "atoms_in_the_cell": {"B": 13, "N": 29, "O": 30, "Si": 27}, "structure": {"method": "A learned potential's quench, last relaxed in r²SCAN+rVV10 by our DFT code.", "cubic_cell_side_angstrom": 10.568, "positions_angstrom": {"B": [[0.23, 0.45, 6.95], [4.2, 1.86, 8.94], [8.1, 6.82, 3.08], [9.41, 3.36, 5.86], [8.42, 0.24, 3.38], [8.51, 1.59, 2.08], [2.03, 6.45, 2.63], [8.86, 5.93, 0.8], [5.69, 3.65, 9.58], [5.43, 8.23, 9.73], [1.31, 4.23, 2.25], [7.67, 9.19, 0.05], [10.27, 4.77, 9.66]], "N": [[8.56, 3.62, 6.93], [2.82, 1.63, 8.46], [2.68, 9.58, 1.76], [7.74, 8.18, 6.48], [2.14, 5.1, 3.15], [9.03, 4.82, 10.43], [5.4, 7.69, 8.33], [9.18, 7.49, 3.83], [4.99, 7.54, 5.68], [8.88, 9.76, 0.05], [3.27, 9.6, 4.52], [0.51, 5.92, 9.22], [4.04, 4.3, 1.55], [0.02, 3.46, 9.18], [10.36, 2.95, 5.09], [8.01, 2.17, 9.2], [6.92, 7.26, 3.82], [4.49, 2.91, 9.88], [8.01, 10.05, 4.55], [6.03, 1.46, 4.29], [6.47, 8.62, 10.53], [3.84, 8.38, 9.95], [0.09, 1.65, 7.7], [1.5, 0.38, 6.26], [9.41, 1.26, 3.15], [0.95, 8.61, 10.35], [1.51, 0.94, 3.49], [3.53, 9.51, 7.27], [7.57, 0.5, 2.22]], "O": [[2.92, 1.77, 1.24], [5.81, 3.55, 5.83], [4.86, 5.42, 3.93], [1.43, 4.53, 0.9], [10.36, 9.25, 2.2], [7.56, 10.07, 8.35], [8.17, 5.94, 2.01], [4.3, 7.7, 3.01], [7.22, 1.31, 6.7], [5.46, 2.02, 1.7], [8.48, 2.71, 1.35], [0.55, 3.21, 2.56], [3.98, 1.5, 6.11], [2.61, 6.96, 7.77], [9.46, 8.01, 8.52], [2.04, 4.16, 7.72], [2.59, 6.78, 1.31], [3.85, 3.08, 4.04], [1.28, 7.35, 3.19], [6.53, 3.99, 0.04], [6.81, 5.77, 6.73], [5.69, 9.97, 5.9], [5.32, 1.08, 8.56], [9.82, 10.05, 6.94], [5.16, 10.09, 2.6], [0.5, 9.2, 4.67], [0.69, 0.56, 0.76], [9.56, 7.05, 0.49], [3.18, 5.41, 9.68], [6.05, 3.88, 8.3]], "Si": [[10.38, 9.74, 0.65], [7.96, 8.32, 4.78], [3.85, 9.25, 2.95], [3.71, 8.11, 8.26], [1.93, 0.62, 1.82], [0.2, 2.1, 3.71], [1.37, 2.73, 8.3], [2.9, 5.22, 0.65], [4.22, 2.7, 0.97], [2.99, 0.6, 7.08], [6.28, 7.3, 6.9], [1.7, 10.3, 4.71], [6.97, 1.01, 8.31], [9.37, 2.64, 8.26], [6.83, 4.18, 6.92], [8.03, 3.38, 10.54], [6.01, 0.87, 2.67], [6.81, 0.41, 5.39], [2.53, 8.48, 0.44], [10.41, 7.44, 9.71], [4.33, 9.13, 5.8], [5.29, 6.96, 4.09], [0.01, 8.3, 3.44], [4.89, 2.42, 5.11], [3.76, 4.48, 3.25], [2.04, 5.61, 8.49], [8.67, 9.11, 7.62]]}}, "density": {"method": "The volume that VASP's r²SCAN+rVV10 gave after the learned potential's quench.", "known_error": "It was 4% from the measured density (root mean square) in 45 oxide glasses and dense films.", "g_per_cm3": 2.51}, "thermal_conductivity": {"method": "Calculated by the harmonic theory of Allen and Feldman, in r²SCAN+rVV10 without spin, by our plane-wave PAW DFT code. That relaxed the cell's atoms again at its volume, to 0.003 eV/Å, and found its force constants by perturbation theory, at 500 eV and Γ. They were interpolated to 4×4×4 wavevectors, with the long-ranged forces of the Born charges. A mode's diffusivity sums its couplings to the others by the heat flux, and we gave that sum's delta function a Gaussian's standard deviation of 1.9 meV, which is four spacings of the lower half of the modes. The modes have Bose–Einstein statistics, and the structure is frozen at every temperature. Anharmonicity, the long free paths of sound waves, any electrons' heat and a film's interfaces are left out.", "known_error": "It usually reads low, and it failed its check on films. For about 55 bulk oxide glasses at room temperature, it gave a median 0.8 of the measured value, and 0.65 to 1.1 for eight in ten. About a quarter of those were measured as diffusivities, which we multiplied by our own heat capacities. For 19 oxide and nitride films the median was 0.8 too, but that range was 0.5 to 1.6, and it predicted the changes between one laboratory's films no better than assuming none. In–Zn and In–Ga–Zn oxides read 0.45 to 0.75, and no oxide of Hf or Zr could be checked. Other temperatures are nearly unchecked, and the cold values can be much lower still, as Si₃N₄'s was at 100 K.", "at_300_k_w_per_m_k": 1.02, "along_x_y_and_z_at_300_k_w_per_m_k": [1.12, 0.978, 0.962], "by_temperature_w_per_m_k": {"100 K": 0.405, "150 K": 0.625, "200 K": 0.793, "250 K": 0.921, "300 K": 1.02, "400 K": 1.16, "500 K": 1.24, "600 K": 1.3}}, "dielectric_response": {"method": "Perturbation theory in r²SCAN+rVV10 by our DFT code, on a shifted 2×2×2 mesh, with the ions' part from the harmonic modes at Γ. One soft mode can dominate that part in a cell.", "known_error": "These weren't themselves checked against measurements. In 356 oxide cells both constants were a median 2% above those of a method in VASP, whose static constant erred by about 25% against measured oxides. That one was 1.6 to 1.8 times too high for five of nine films with much La or Zr, and only 0.4 to 0.6 of the four highest measured constants, those of Nb₂O₅, SrTa₂O₆, LaLuO₃ and a bismuth borate.", "electronic_dielectric_constant": 2.98, "static_dielectric_constant": 5.57, "mean_born_charges_e": {"B": 2.11, "N": -2.14, "O": -1.84, "Si": 3.33}}, "notes_on_the_results": {"caution": ["In this cell, as last relaxed in r²SCAN+rVV10 by our DFT code, boron has only two neighbours within 2 Å at 2 of 13 sites. The learned potential's fast quench often leaves such atoms, which a real glass needn't have. In r²SCAN+rVV10, cells with them typically have a harmonic mode at 1,800 to 2,100 cm⁻¹, which cells without them lack."]}, "run_times": ["r²SCAN+rVV10 relaxation, perturbation theory with a field and Allen–Feldman sums in our DFT code (99 atoms): 383 s on 16 vCPUs (AMD EPYC)."]}